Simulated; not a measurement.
{"formula": "AgZn2AlS4", "space_group": "I-42m", "property": "surface energy and band edges", "of": {"face": "(1 1 0)", "terminations": ["AgAlS2, with S at 1.79 Å beneath it as cut", "S, with 2 Zn at 0.16 Å beneath it as cut"]}, "method": {"name": "r²SCAN on a slab, with HSE06 for the band edges that are marked so", "program": "dft", "known_error": "In our tests on ten faces, ionisation energies were on average 0.4 eV off in HSE06 and 0.8 in r²SCAN, and up to 1.1 and 1.7 too low (MgO), and seven faces' affinities 0.3 and 0.4 eV off on average, and up to 0.9 and 1.2; the surface energy is untested."}, "notes": ["The cut breaks 4.8 Zn–S (2.35 Å), 2.4 Ag–S (2.52 Å) and 2.4 Al–S (2.26 Å) bonds per nm², for the two new faces together.", "The slab's two sides differ, so its energy and stress are their means, and any pair of numbers is in the order of the terminations.", "The slab is bare and stoichiometric. A learned potential (PET-OMat) chose its cut and starting positions, from which r²SCAN relaxed it, with its middle held. A reconstruction may have been missed.", "The remaining notes are on the crystal's structure and ground state.", "r²SCAN puts Cu's and Ag's filled d levels too high, so such a compound's gap is typically 0.6 to 1.1 eV too narrow, and can close."], "structure": {"cell": {"a": 5.538, "c": 10.63}, "sites": [["Ag", "2a", 0, 0, 0], ["Zn", "4d", 0, 0.5, 0.25], ["Al", "2b", 0, 0, 0.5], ["S", "8i", 0.2292, 0.2292, 0.3711]], "relaxed_in": "r²SCAN", "starting_structure": "a calculated one from the Alexandria database", "slab": {"atoms": 40, "thickness_A": 19.6, "surface_cell": {"a": 6.6, "b": 6.6, "gamma": 107.2}}}, "values": {"mean_surface_energy_J_per_m2": 0.55, "ionisation_energy_eV": [6.17, 6.43], "electron_affinity_eV": [3.75, 4.01], "ionisation_energy_hse06_eV": [6.65, 6.91], "electron_affinity_hse06_eV": [3.55, 3.82], "mean_tensile_surface_stress_averaged_over_directions_N_per_m": 0.4, "outer_atoms_move_out_from_slab_middle_A": [{"Ag": -0.4, "Al": -0.48, "S": 0.09}, {"S": 0.35}]}, "ground_state": {"method": "r²SCAN", "program": "dft", "energy_above_hull_meV_per_atom": 13, "magnetic_order": "none"}, "run_times": {"this_property": ["The learned potential PET-OMat, first guess at the structure, which DFT may not use (8 atoms): 9 s on 4 vCPUs (AMD EPYC).", "The learned potential PET-OMat, screening and relaxations of candidate slabs, 3 runs (at most 128 atoms): from 37 s (1 face) to 4.7 min (13 faces) on 16 vCPUs, summing to 6.2 min.", "r²SCAN single point, 5 runs (cell with vacuum): from 18 s (40 atoms, 16 k-points) to 52 s (80 atoms, 8 k-points) on 16 vCPUs (AMD EPYC), summing to 2.5 min.", "r²SCAN single point, 7 runs: from 7 s (8 atoms, 80 k-points) to 54 s (32 atoms, 16 k-points, cell with vacuum) on 4 vCPUs, summing to 2.9 min.", "r²SCAN relaxation in a fixed cell (24 atoms, 9 k-points, cell with vacuum, 4 steps): 25 s on 4 vCPUs (Intel Xeon 6975P-C).", "r²SCAN relaxation in a fixed cell, 5 runs (cell with vacuum): from 11 s (24 atoms, 9 k-points, 5 steps) to 60 s (80 atoms, 6 k-points, 6 steps) on 16 vCPUs (AMD EPYC), summing to 2.4 min.", "r²SCAN single point with band energies, 3 runs (cell with vacuum): from 29 s (32 atoms, 16 k-points, bands at 28 k-points) to 1.9 min (80 atoms, 8 k-points, bands at 18 k-points) on 16 vCPUs (AMD EPYC), summing to 3.0 min.", "r²SCAN single point with band energies (8 atoms, 75 k-points, bands at 1 k-point): 11 s on 4 vCPUs (AMD EPYC).", "HSE06 single point with band energies (8 atoms, 75 k-points, bands at 3 k-points): 22 s on 16 vCPUs (AMD EPYC).", "r²SCAN single point (24 atoms, 4 k-points, cell with vacuum): 15 s on 4 vCPUs (AMD EPYC).", "HSE06 single point, 3 runs (cell with vacuum): from 25 s (24 atoms, 4 k-points) to 2.6 min (48 atoms, 6 k-points) on 16 vCPUs (AMD EPYC), summing to 3.7 min.", "Together these used 5.1 vCPU-hours.", "These runs were for 3 cuts of its faces together."]}}